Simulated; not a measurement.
{"formula": "Mg2Pd4InSb", "space_group": "R-3m", "property": "Bader charges", "method": {"name": "r²SCAN, with Bader's analysis of the density", "program": "our DFT code", "known_error": "In our tests on over 100 crystals, our DFT code's and VASP's mean charges of an element differed by 0.01 e in the median, and by about 0.3 e at most, in perchlorates, where our DFT code's match a calculation with all the electrons."}, "notes": ["Sites are numbered by element in the order of the structure's list, and are given only where an element's atoms differ by 0.05 e or more.", "A Bader charge is not an oxidation state: in a salt it's usually smaller, and in an alloy it also counts how the atoms share the space.", "Our own script averages the atoms' charges, and gives any maximum of the density on a bond between two like atoms of a non-metal or metalloid to those atoms.", "Electrons between the atoms, as in an electride, count as an atom's unless the density has a maximum there.", "The values leave out spin–orbit coupling."], "structure": {"cell": {"a": 4.565, "c": 22.333}, "sites": [["Mg", "6c", 0, 0, 0.2517], ["Pd", "6c", 0, 0, 0.1257], ["Pd", "6c", 0, 0, 0.3751], ["In", "3a", 0, 0, 0], ["Sb", "3b", 0, 0, 0.5]], "relaxed_in": "r²SCAN", "starting_structure": "a calculated one from the Alexandria database"}, "values": {"mean_charges_e": {"Mg": 1.62, "Pd": -0.93, "In": 0.42, "Sb": 0.06}, "charges_of_unlike_sites_e": {"Pd1": -0.86, "Pd2": -0.99}, "mean_basin_volumes_Å3": {"Mg": 5.6, "Pd": 21.2, "In": 17.5, "Sb": 20.9}}, "ground_state": {"method": "r²SCAN", "program": "our DFT code", "energy_above_hull_meV_per_atom": 10, "magnetic_order": "none"}, "run_times": {"this_property": ["Our DFT code, r²SCAN single point with Bader charges (8 atoms, 864 k-points): 32 s on 4 vCPUs (AMD EPYC)."]}}